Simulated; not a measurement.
{"formula": "Ba3CdSb2O9", "space_group": "P-3m1", "property": "band gap", "method": {"name": "HSE06, without phonons or spin–orbit coupling, but for the values that name the coupling", "program": "dft", "known_error": "In our tests on 31 oxides and halides of Zn, Cd, Ga, In, Ge, Sn or Sb, HSE06's gap was nearly always narrower than the measured one, by 0.55 eV on average."}, "notes": ["The change that spin–orbit coupling makes to the gap is from HSE06 made self-consistent with it."], "caution": "The crystal's structure or ground state is in some doubt; see the notes after the results.", "values": {"band_gap_eV": 1.94, "gap_type": "indirect", "valence_top_at": "A", "conduction_bottom_at": "Γ", "least_direct_gap_eV": 2.1, "least_direct_gap_at": "Γ", "band_gap_with_spin_orbit_eV": 1.92, "least_direct_gap_with_spin_orbit_eV": 2.07}, "structure": {"cell": {"a": 5.874, "c": 7.263}, "sites": [["Ba", "1a", 0, 0, 0], ["Ba", "2d", "1/3", "2/3", 0.3436], ["Cd", "1b", 0, 0, 0.5], ["Sb", "2d", "1/3", "2/3", 0.8351], ["O", "3e", 0.5, 0, 0], ["O", "6i", 0.175, 0.825, 0.6869]], "relaxed_in": "r²SCAN", "starting_structure": "a calculated one, made by putting other elements into a structure from the Materials Project or the Crystallography Open Database and relaxing it with the learned potential PET-OMat"}, "ground_state": {"method": "r²SCAN", "program": "dft", "energy_above_hull_meV_per_atom": 7, "band_gap_eV": 1.05, "band_gap_with_spin_orbit_eV": 1.04, "magnetic_order": "none"}, "notes_on_the_results": {"notes": ["The remaining notes are on the crystal's structure and ground state.", "The crystal lies 7 meV per atom above another structure of this formula, one built by analogy with a form of Ba₃MnSb₂O₉, in space group C2/c."]}, "run_times": {"this_property": ["HSE06 single point with band energies (15 atoms, 100 k-points, bands at 4 k-points): 54 s on 16 vCPUs (Intel Xeon).", "HSE06 single point (15 atoms, 18 k-points): 14 s on 16 vCPUs (Intel Xeon).", "HSE06+SOC single point (15 atoms, 18 k-points): 53 s on 16 vCPUs (Intel Xeon).", "Together these used 32 vCPU-minutes."]}}